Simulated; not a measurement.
{"formula": "Cu2Au6Zn", "space_group": "P4_2/mnm", "property": "orbital make-up of the electronic states", "method": {"name": "r²SCAN, with Löwdin's projections of the states", "program": "our DFT code", "known_error": "In our tests on 61 crystals, our DFT code and VASP agreed within 0.05 eV on a centre and 1 point on a share nine times in ten, but another choice of orbitals often changes a share by 10 to 60% of itself, and typically moves a centre by 0.1 eV, or by 0.3 for an early metal's d and 0.7 for a metal's p."}, "notes": ["Our DFT code projects the states on free atoms' orbitals, made orthogonal by Löwdin's method, and our own script averages over energy, so counts and shares are approximate.", "A shell's centre is the mean energy of the middle 80% of its filled states, over all its element's atoms, and its marks are the means around their 10% and 90% points. Its count includes its share of the bonds, so a formally empty shell has one too.", "In our tests against measurement (in arXiv:1505.05245 and arXiv:2007.11150), r²SCAN put the d states of Zn and Cd 1.6 to 3.2 eV too high.", "Energies are from the Fermi level, and states are counted down to −12 eV, or −17 for Zn 3d. A shell may have gaps between its marks, so its centre is a mean and needn't be a level. Weight in a distant band can pull a mark far out, and the centre too.", "Densities of states are of both spins, and are converged to about 5%, except beside narrow peaks and in dips. Those at the Fermi level are averaged over about 0.1 eV, so beside a steep edge they take in its tail.", "These states are calculated without spin–orbit coupling, which would split Au 5d."], "caution": "Some of these results are doubtful; see the notes after them.", "structure": {"cell": {"a": 8.342, "c": 4.086}, "sites": [["Cu", "4f", 0.3157, 0.3157, 0], ["Au", "4g", 0.3579, 0.6421, 0], ["Au", "8i", 0.0141, 0.6769, 0], ["Zn", "2a", 0, 0, 0]], "relaxed_in": "r²SCAN", "starting_structure": "a calculated one from the Alexandria database"}, "values": {"filled_shells": {"Cu 3d": {"electrons_per_atom": 9.8, "centre_eV": -2.49, "lower_mark_eV": -4.3, "upper_mark_eV": -1.8}, "Au 5d": {"electrons_per_atom": 9.8, "centre_eV": -4.69, "lower_mark_eV": -6.6, "upper_mark_eV": -2.6}, "Zn 3d": {"electrons_per_atom": 10.0, "centre_eV": -7.8, "lower_mark_eV": -8.0, "upper_mark_eV": -6.4}}, "states_at_the_fermi_level_per_eV_per_atom": 0.32, "mean_states_per_eV_per_atom_in_ranges_from_the_fermi_level": {"−1.5 to 0 eV": 0.3, "−0.3 to 0 eV": 0.29, "0 to 0.3 eV": 0.29, "0 to 1.5 eV": 0.25}, "shares_at_the_fermi_level_percent": {"Au 5d": 19, "Cu 3d": 9, "the rest": 71}, "states_at_the_fermi_level_per_eV_per_atom_of_its_element": {"Cu 3d": 0.13, "Au 5d": 0.092, "Zn 3d": 0.006}}, "ground_state": {"method": "r²SCAN", "program": "our DFT code", "energy_above_hull_meV_per_atom": 5, "magnetic_order": "none"}, "notes_on_the_results": {"notes": ["Within 1.5 eV of the Fermi level the density of states, per eV and atom and averaged over about 0.1 eV, is highest (0.38) at the lower end of that range. Within 1.5 eV of the Fermi level it is lowest (0.21) at +1.20 eV.", "The rest of the states lies in shells that aren't named, such as most elements' outer s, or in no orbital, as between the atoms. At the Fermi level it is so large that the named shells are a poor description. Most metals' empty p shells aren't projected on, so their neighbours' counts and shares take in part of that weight.", "The remaining notes are on the crystal's structure and ground state.", "The crystal lies 5 meV per atom above another structure of this formula, one built by analogy with a form of Pd₆Cu₂Zn, in space group Fmmm."]}, "run_times": {"this_property": ["Our DFT code, r²SCAN single point with density of states (18 atoms, 225 k-points, 1,024-point k-mesh for the density of states): 30 s on 16 vCPUs (AMD EPYC)."]}}